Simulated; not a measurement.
{"step": "a step that breaks O187–H210 and forms H209–H210, which the search gave in place of Si–H + H on an anion → bare Si + H₂, in a cell of charge +1", "site": "a dangling bond on Si, backed by two Si and one O", "place": "0.7 Å into the Si₀.₇₅Ge₀.₂₅ from interface 2, strained Si₀.₇₅Ge₀.₂₅(001) under SiO₂", "stack": "SiO₂ on strained Si₀.₇₅Ge₀.₂₅(001)", "model": "The clean cell has 208 atoms and is 10.9 × 10.9 Å in the plane. It repeats 18 Å of Si₀.₇₅Ge₀.₂₅ and 12 Å of amorphous SiO₂, with no vacuum. In the plane the Si₀.₇₅Ge₀.₂₅ has r²SCAN's lattice constant of Si (a = 5.444 Å). The alloy is ordered, but its atoms that bond to the film's anions are all Si, and so are those that bear H. Its band edges are those of a 16-atom cell of another order, which in r²SCAN lay within 0.06 eV (about 10% of the gap) of the mean of six random 64-atom ones. The film is one small, fully bonded network of about 2.2 g/cm³, which stands in for the glass. The channel's atoms with one, two and three bonds to O number 2, 5 and 2 at interface 1, and 2, 5 and 0 at interface 2. The cell has the bonds of a model of SiO₂ on Si(001). That is one of 48 networks that were annealed by switching bonds under a model of springs, with six H atoms on chosen sorts of site. The learned potential PET-MAD relaxed the lowest, and r²SCAN chose among eight for a low energy, a clean gap, a small field in the channel and a usual density. The cell was aged until 47 anneals and pushes with PET-MAD proposed nothing that r²SCAN put 0.01 eV lower. r²SCAN then relaxed its atoms and its period. A real interface has many local structures, and this is only one. The disorder of so small a cell leaves a built-in field of about 0.5 V/nm in the film, in HSE06, which shifts its levels with depth. The alloy's order has two planes of pure Si and two of half Ge in turn, which a trend with depth will follow. The three planes beside interface 2 have no Ge.", "method": "Plane-wave PAW DFT in our DFT code, with waves that fade out about a cutoff of 510 eV and end at 561, the one k-point (¼, ¼, ¼) and 0.01 eV of Gaussian smearing. A model of springs sketched routes for this step, with its possible partners and the sides from which they meet. A learned potential followed those, and proposed 4 routes. The meta-GGA r²SCAN took a single point at each one's top, and relaxed the ends of the lowest 3, with all atoms free in a fixed lattice. It ran a climbing-image nudged elastic band of five inner images on 1 of them. The screened hybrid HSE06 then relaxed that route's ends and band again. The values in the double range-separated hybrid HISS are single points on HSE06's structures. A charge's periodic images are removed by this study's own solution of Komsa and Pasquarello's model for layered dielectrics. A band edge is the bulk's in the same functional, lined up by the potential in its layer. Every functional's start, top and end were solved with a search for lower electronic states. This is one step at one site of one model, and another mechanism can be lower. The energies have no vibrations, tunnelling or temperature.", "known_errors": "Against 10 measured activation energies of H₂'s reaction with dangling bonds and of the H's loss, with zero-point terms, HSE06 was 0.35 eV off on average (16% of their size). That missed our marks, but beat predicting no change between like cases. The others' mean misses were: HISS 0.36 eV (17%), r²SCAN 0.39 eV (18%). At the Si and Ge of a channel, its barriers counted from H₂ in the gas were on average 0.33 eV too low (21%), and its energies to free an H atom 0.48 eV too high (18%). Some of the measured barriers count from H₂ dissolved in the oxide, which could move that first error by 0.1 eV (6%) either way. Those are all in Si, SiGe, SiC or SiO₂, and no other material's, passivant's or step's energy was checked. In 162 cases drawn at random, a wider search from another seed found a top over 0.1 eV lower in r²SCAN for 11, by up to 1.05 eV (65% of its barrier). In 124 cases, VASP's r²SCAN barrier on the same structures differed by 0.01 eV on average (0.9%). A site alone was relaxed once from the clean stack's structure, with no search for lower forms. ", "notes": ["The path was begun for the named step, so a more direct one between these ends can be much lower.", "In HSE06 the step between the relaxed ends differs from its name, as Si1–H209 is bonded at both ends.", "In HSE06 and r²SCAN the end's H₂ is stretched, so it is bound to the site and not free.", "The two paths differ in whether Si1–H209 changes, so some of the functionals' spread may come from that."], "conventions": "The reaction energy is the end's less the start's. Each is this route's own local minimum, with the reactants or the products side by side, and their lowest form can lie well under it. Atoms keep their numbers in the clean stack, but for added ones and the site's own H, which follow those, and z runs across the layers. Each near atom is given in one periodic image, so a bond may cross the cell's edge. An IAO charge is an atom's charge in our DFT code's intrinsic atomic orbitals. This thin cell's gap is wider than the bulk's, so it can hold a carrier on atoms that it would leave in a thick layer.", "bonds_in_HSE06": {"broken": ["O187–H210"], "formed": ["H209–H210"]}, "barrier_eV": {"HSE06": 0.21, "HISS": 0.26, "r²SCAN": 0.14}, "reverse_barrier_eV": {"HSE06": 0.06, "HISS": 0.08, "r²SCAN": 0.06}, "reaction_energy_eV": {"HSE06": 0.15, "HISS": 0.18, "r²SCAN": 0.08}, "eV over the neutral dangling bond alone, H₂ in the gas and a hole at the valence edge of Si₀.₇₅Ge₀.₂₅": {"start": {"HSE06": -0.01, "HISS": -0.2, "r²SCAN": 0.31}, "top": {"HSE06": 0.2, "HISS": 0.06, "r²SCAN": 0.45}, "end": {"HSE06": 0.14, "HISS": -0.02, "r²SCAN": 0.39}}, "agreement_of_the_functionals": {"spread_of_the_barrier": "0.12 eV, or 57% of HSE06's barrier", "all_give_the_reaction_energy_one_sign": true}, "paths": {"HSE06": {"distance_along_it_angstrom": [0.0, 0.25, 0.55, 0.83, 1.02, 1.23, 1.4], "uncorrected_energy_eV": [0.0, 0.01, 0.09, 0.22, 0.2, 0.18, 0.17], "lengths_angstrom": {"Si1–H209": [1.51, 1.51, 1.54, 1.64, 1.73, 1.81, 1.84], "O187–H210": [1.02, 1.02, 1.09, 1.39, 1.58, 1.72, 1.78], "H209–H210": [1.21, 1.19, 1.09, 0.87, 0.81, 0.79, 0.79]}}, "r²SCAN": {"distance_along_it_angstrom": [0.0, 0.27, 0.52, 0.79, 0.99, 1.26, 1.46], "uncorrected_energy_eV": [0.0, 0.01, 0.07, 0.16, 0.14, 0.11, 0.11], "lengths_angstrom": {"Si1–H209": [1.51, 1.52, 1.55, 1.65, 1.73, 1.83, 1.9], "O187–H210": [1.03, 1.05, 1.11, 1.39, 1.59, 1.77, 1.83], "H209–H210": [1.18, 1.15, 1.06, 0.87, 0.81, 0.79, 0.78]}}}, "hydrogen's_vibrations_in_r²SCAN": {"moving_atoms_with_all_others_held": ["H209", "H210"], "harmonic_modes_per_cm": {"start": [639, 692, 1095, 1284, 2019, 2442], "top": ["211i", 536, 761, 1122, 1588, 2552], "end": [261, 457, 550, 815, 920, 3810]}, "zero_point_energy_to_add_eV": {"barrier": {"H": -0.1, "D": -0.071}, "reverse_barrier": {"H": -0.016, "D": -0.011}, "reaction_energy": {"H": -0.084, "D": -0.06}}}, "rates": {"about": "Estimates as (kT/h) exp(−barrier/kT), with any zero-point term above, and with no entropy or tunnelling. They are for atoms that already lie as at that end, so the supply of a reactant isn't in them. A barrier under 0.15 eV has none, nor has a path with no top between its ends, or an end that is held or that lies over a dip. The isotope ratio is from the harmonic partition functions of the modes above. An error of 0.1 eV is a factor of 18 at 125 °C, and of 6 at 400 °C.", "forward at 125 °C": {"log10_per_second": {"HISS": 10.9}, "rate_over_that_with_D_for_every_moving_H": 2.4}, "forward at 400 °C": {"log10_per_second": {"HISS": 11.9}, "rate_over_that_with_D_for_every_moving_H": 1.8}}, "electrons_in_HSE06": {"gap of Si₀.₇₅Ge₀.₂₅, eV": 0.91, "start": {"iao_charges": {"H209": -0.17, "H210": 0.37, "Si1": 0.72, "O187": -0.76}}, "top": {"iao_charges": {"H209": -0.05, "H210": 0.23, "Si1": 0.8, "O187": -0.86}}, "end": {"iao_charges": {"H209": 0.06, "H210": 0.11, "Si1": 0.83, "O187": -0.92}}}, "ends_in_HSE06": {"start": [{"atom": "H209", "bonds_angstrom": {"Si1": 1.507}}, {"atom": "H210", "bonds_angstrom": {"O187": 1.017}}, {"atom": "Si1", "bonds_angstrom": {"H209": 1.507, "O154": 1.62, "Si9": 2.32, "Si10": 2.337}, "bond_angles_degrees": [95.6, 101.3, 108.4, 111.7, 117.5, 122.0]}, {"atom": "O187", "bonds_angstrom": {"H210": 1.017, "Si133": 1.722, "Si2": 1.807}, "bond_angles_degrees": [109.9, 113.2, 135.0]}], "end": [{"atom": "H209", "bonds_angstrom": {"H210": 0.787, "Si1": 1.84}, "bond_angles_degrees": [86.5]}, {"atom": "H210", "bonds_angstrom": {"H209": 0.787}}, {"atom": "Si1", "bonds_angstrom": {"O154": 1.598, "H209": 1.84, "Si9": 2.316, "Si10": 2.322}, "bond_angles_degrees": [80.1, 90.3, 112.5, 116.7, 125.0, 126.0]}, {"atom": "O187", "bonds_angstrom": {"Si133": 1.641, "Si2": 1.674}, "bond_angles_degrees": [133.4]}]}, "near_atoms_in_HSE06_angstrom": {"start": {"H210": [0.44, 0.07, -0.1], "H209": [-0.75, -0.18, -0.01], "O187": [1.32, 0.48, -0.4], "Si1": [-1.24, -1.28, 0.89], "Si133": [1.6, 0.12, -2.06], "O178": [0.13, -0.07, -2.66], "Si2": [1.97, 1.68, 0.78], "O154": [-1.95, -2.27, -0.19], "Si10": [0.36, -2.5, 2.07], "Si9": [-2.48, 0.09, 2.28], "O202": [2.38, -1.26, -2.19], "O156": [-2.97, 1.78, -0.3], "O207": [-1.36, 2.05, -2.32], "Si12": [0.33, 2.93, 1.95], "Si142": [-0.98, 0.89, -3.36], "O181": [2.36, 1.44, -2.52], "O175": [2.78, 2.64, -0.27], "Si13": [3.21, 0.23, 2.12], "Si139": [-2.42, 2.83, -1.38], "Si129": [-2.85, -2.79, -1.42], "Si6": [-3.94, 1.27, 0.91], "Si120": [3.17, -2.48, -1.45], "Si128": [3.05, 2.77, -1.87], "Si19": [-1.01, -3.86, 3.43]}, "top, those over 0.1 Å from the start": {"H210": [0.0, 0.0, 0.0], "H209": [-0.87, 0.02, 0.1], "Si133": [1.52, 0.12, -1.97], "O178": [0.05, -0.07, -2.59], "Si2": [1.92, 1.61, 0.73], "O154": [-1.86, -2.15, -0.26]}, "end, those over 0.1 Å from the start": {"H210": [-0.38, -0.04, -0.06], "H209": [-1.14, 0.14, 0.0], "Si1": [-1.31, -1.38, 1.03], "Si133": [1.52, 0.13, -1.94], "O178": [0.05, -0.07, -2.57], "Si2": [1.91, 1.59, 0.7], "O154": [-1.9, -2.17, -0.23], "O181": [2.25, 1.45, -2.52]}}, "run_times": ["r²SCAN relaxation in our DFT code (208 atoms): 37 s on 16 vCPUs (AMD EPYC).", "r²SCAN single point with a search for lower states in our DFT code, 5 runs (207 to 209 atoms): 81 to 149 s each on 16 vCPUs (AMD EPYC, Intel Xeon).", "sketches of the reaction's routes from a model of springs: 5 s on 2 vCPUs (AMD EPYC).", "searches for saddles and their ends with a learned potential, and not DFT (209 atoms): 38 s on one shared H100.", "r²SCAN single point in our DFT code, 4 runs (209 atoms): 25 to 57 s each on 16 vCPUs (AMD EPYC, Intel Xeon).", "r²SCAN relaxation of a reaction's end in our DFT code, 7 runs (207 to 209 atoms): 58 to 192 s each on 16 vCPUs (AMD EPYC, Intel Xeon).", "r²SCAN elastic band in our DFT code (209 atoms): 794 s on 16 vCPUs (Intel Xeon).", "HSE06 relaxation in our DFT code (208 atoms): 221 s on 16 vCPUs (AMD EPYC).", "HSE06 single point with a search for lower states in our DFT code (208 atoms): 34 s on one H100.", "HSE06 relaxation of a reaction's end in our DFT code, 3 runs (207 to 209 atoms): 12 to 29 s each on one H200.", "HSE06 elastic band in our DFT code (209 atoms): 65 s on one H200.", "HSE06 single point with a search for lower states in our DFT code, 4 runs (207 to 209 atoms): 27 to 30 s each on one H200.", "HISS single point with a search for lower states in our DFT code, 5 runs (207 to 209 atoms): 42 to 65 s each on one H200.", "r²SCAN displacements of hydrogen in our DFT code, 3 runs (209 atoms): 180 to 307 s each on 16 vCPUs (AMD EPYC, Intel Xeon)."]}